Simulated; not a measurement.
{"title": "the first reaction of F₂ near the Si–Si back bond of (*Si)(*SiH)SiF₂, on Si(110), with one H on each top Si atom (after 1 HF)", "sort": "an etchant's first reaction at a bond", "process": "chemical etching, by neutral molecules or atoms in a vacuum, with no ions, light or solvent", "equation": "the surface + F₂(g) → F (on its neighbour Si58) + F (on the site's own Si49), with the surface's Si49–Si58 parted", "notation": "A star marks an atom that is bound to the rest of the solid, a dot a dangling bond, and (g) one molecule or atom in the gas.", "surface": "Si(110), with one H on each top Si atom. On the reacting Si atom, F took the place of H. The surface had already been through (*Si)(*SiH)₂SiF + HF(g) → (*Si)(*SiH)SiF₂ + *SiH₂. Each earlier step gave the lowest such product that a search found, whatever its barrier.", "molecules": ["F₂, fluorine"], "method": {"slab": "The slab was cut from the bulk crystal, with 5 atomic layers and an H-capped back. The lowest layer and its H are held. For this record DFT relaxed all but the 24 held atoms of the slab's 86 (Si₆₀H₂₄F₂), in a periodic cell of 11.53 by 10.87 Å at 90° (1.25 nm²) that is 27.5 Å high. The cell's sides and the held atoms' places were set beforehand, with our DFT code, another plane-wave PAW code.", "dft": "Plane-wave PAW DFT in VASP 6.6.1, with a cutoff of 500 eV, a 2×2 mesh of k-points shifted from Γ by 0.5 and 0.5 of a step, Gaussian smearing of 0.01 eV and a dipole correction. Each gas is one molecule in a box, at the same cutoff. The PAW datasets are VASP's F_GW_new, H_GW and Si, whose projectors are applied in real space on slabs. Structures were converged on r²SCAN+rVV10's own forces, to 0.03 eV/Å unless a doubt says otherwise, by our optimiser, in which a learned potential only chooses the next point. Each energy is then a single point from a fresh start, with its total moment held at a whole number. Where a closed shell on a slab had orbitals that polarise easily, or a narrow gap, a start with opposed moments was tried too, and a triplet if that won, if the gap was narrow or, in r²SCAN+rVV10, if one atom had filled and empty levels close together. A molecule with a small gap was tried at other total moments. Other methods began from r²SCAN+rVV10's moments, and on a slab kept an open shell's total. The lowest state is given, and that search can miss a lower one. The values in HSE06-D3(BJ), rev-vdW-DF2 and RPBE are such single points on r²SCAN+rVV10's structures, and not those methods' own minima or saddles. RPBE has no dispersion term, so can put a state that dispersion binds, as it does a large adsorbed molecule, far too high. Short launches in RPBE start each run, seed its spins, and print the charges of r²SCAN+rVV10's orbitals, which they then hold still. Their energies and forces, of which VASP can warn, aren't used. HSE06's exact exchange is on VASP's coarser grid (PRECFOCK = Fast), which by an estimate puts about 1% of such cases off by 0.02 to 0.05 eV, or over 10% of a small value.", "search": "Paths were searched with the potential PET-MAD (PET-MAD-S 1.6, learned from r²SCAN without spin), with D3(BJ) added. From 3 choices of reacting atoms it relaxed 80 poses with the bonds half made, tried to climb from 16 of them to saddles, and drove the bonds from 10 other starts, and found 10 paths, repeats included. The choices were of these sorts: end on; side on. 2 of the lowest paths were then tried in DFT. The record gives one that runs downhill from the gas if there is one, and otherwise the lowest, preferring those without side reactions. Each saddle has a negative curvature in DFT, and was followed down on both sides. A lower path, or another reaction altogether, may exist. Any barrier between the gas and the path's start wasn't searched for in DFT. Beside those counts, a second search from 40 new starts, with another learned potential, offered DFT no further path. Paths that begin after some other reaction were refused.", "clusters": "A value “on a cluster” is the slab's in HSE06-D3(BJ), plus the named method's less HSE06-D3(BJ)'s on H10F4Si5, which is cut from each structure around the reacting atoms, with H on its 8 cut bonds. A gas is its own cluster. Those runs are PySCF's, all-electron and scalar-relativistic (X2C), with density fitting and no counterpoise correction. The functionals are in x2c-TZVPPall with added diffuse functions, and the VV10 and rVV10 terms are evaluated on densities that were converged without them. CCSD(T) is on restricted Hartree–Fock orbitals in x2c-TZVPPall, with a frozen core, and without the empty natural orbitals that MP2 and HSE06 hardly fill. MP2 adds those orbitals and the step to x2c-QZVPPall with diffuse functions, without extrapolating. Whatever the cluster leaves out, such as most of a molecule's binding by dispersion, stays the hybrid's. As a test of the cut, the change from r²SCAN+rVV10 to HSE06-D3(BJ) in the reaction energy differs by 0.06 eV between cluster and slab, or 1% of that value. In six steps of deposition, ωB97M-V's values on a cluster lay a mean 0.07 eV (6%) from its values on the whole slab in our DFT code, mostly binding more, and 0.19 eV (25%) for one adsorption.", "zero_point_terms": "They are harmonic, from the vibrations of 8 atoms at and around the reacting bonds, with all the others held. DFT's are from central differences of 0.03 Å, which soften the turning of an X–H, so that a free H₂'s or HF's reads up to about 200i cm⁻¹. "}, "known_errors": ["Where 17 saddles from the same search were set against experiments, mostly for small molecules on silicon and metals, r²SCAN+rVV10's energy from the gas was off by 0.38 eV on average (70% of their mean size), and too low in 16. Against seven measured activation energies of eliminations from silanes, halodisilanes and germanes in the gas, r²SCAN+rVV10 with zero-point terms was off by 0.18 eV on average (8%), and missed our mark on the changes between like reactions (0.28 eV off, or about 100% of their mean size). On those molecules ωB97M-V (7%) and CCSD(T) (5%) met our marks. The highest step of one atom's removal didn't predict the measured activation energies of eight whole etches of Si and SiO₂, and missed our mark. Three of those, all by halogens or their atoms, had a stage for which no path to a stable product was found, and the other five were off by 0.8 eV on average (about 80%). These checks, and any counts of repeated searches, are from calculations in our DFT code, another code. The quickest 26 of 28 steps that were searched afresh in both codes had the same sort of outcome, though in one a search found only a part of the path. Their r²SCAN+rVV10 barriers and other energies differed by a mean 0.018 eV (under 2%), and by at most 0.05 eV but for two reaction energies (0.13 and 0.28 eV), whose searches probably found different products. The other 2 weren't compared.", "In a random 44 steps with a whole barrier, a harder search from another seed moved that by a mean 0.04 eV (3%), and lowered no highest saddle by over 0.05 eV, but in two it found only a barrier 0.3 or 0.5 eV (5 or 48%) higher. Of eight with a partial or stray path, it lowered one by 1.05 eV (75% of those barriers' mean). Of 11 with no barrier, it gave a saddle in one. ", "Energies are electronic ones, extrapolated to no smearing, with no zero-point, thermal or entropy terms and no spin–orbit coupling. They hold for this slab and coverage, and the slab's size wasn't varied for this case.", "A surface that earlier steps prepared may not be in its lowest form. ", "Only this bond was searched, so the etchant may react more easily at another. ", "An earlier step can leave the site far uphill, by up to 4 eV on diamond and SiC and about 1 eV on H-ended (110) faces of Si and Ge. The next step can relieve that strain, which may then be half or more of its reaction energy."], "doubts": ["Some of these results are doubtful; see the notes after them."], "reacting_bonds": {"mechanism_searched": "A search for the cleavage of just this bond found no path from the whole etchant and surface. So this one asked only for one F–F bond's parting beside it, and the equation tells what followed.", "how_the_search_began": "end on", "bonds_to_break": ["F87–F88"], "pairs_that_the_search_drew_together": ["Si49–F87"]}, "outcome": "One saddle was found on the path.", "values": [{"quantity": "barrier", "definition": "The energy of the saddle less that of the path's start.", "eV": {"r²SCAN+rVV10": 0.01, "CCSD(T) on a cluster": 0.01, "HSE06-D3(BJ)": 0.0, "rev-vdW-DF2": 0.01, "RPBE": 0.01, "ωB97M-V on a cluster": 0.01}, "agreement": "The slab's 3 methods with dispersion span 0.01 eV.", "zero_point_term_to_add_eV": {"r²SCAN+rVV10": 0.01}}, {"quantity": "saddle's energy from the gas", "definition": "The energy of the saddle less that of the reactants apart. It's negative where the saddle lies below the gas's level.", "eV": {"r²SCAN+rVV10": -0.11, "CCSD(T) on a cluster": -0.06, "HSE06-D3(BJ)": -0.04, "rev-vdW-DF2": -0.09, "RPBE": 0.06, "ωB97M-V on a cluster": -0.07}, "agreement": "The slab's 3 methods with dispersion agree on the sign, and span 0.07 eV, or 64% of r²SCAN+rVV10's value. RPBE, without dispersion, has the opposite sign to r²SCAN+rVV10.", "zero_point_term_to_add_eV": {"r²SCAN+rVV10": 0.01}}, {"quantity": "reverse barrier", "definition": "The energy of the saddle less that of the path's end.", "eV": {"r²SCAN+rVV10": 7.51, "CCSD(T) on a cluster": 7.6, "HSE06-D3(BJ)": 7.3, "rev-vdW-DF2": 7.01, "RPBE": 6.41, "ωB97M-V on a cluster": 7.6}, "agreement": "The slab's 3 methods with dispersion span 0.50 eV, or 7% of r²SCAN+rVV10's value.", "zero_point_term_to_add_eV": {"r²SCAN+rVV10": -0.1}}, {"quantity": "largest rise", "definition": "Each method's own largest rise from one state to a later one, between the reactants and the products, among the states that it calculated. In r²SCAN+rVV10 it's from the path's start to the saddle.", "eV": {"r²SCAN+rVV10": 0.01, "CCSD(T) on a cluster": 0.01, "HSE06-D3(BJ)": 0.0, "rev-vdW-DF2": 0.01, "RPBE": 0.06, "ωB97M-V on a cluster": 0.01}, "agreement": "The slab's 3 methods with dispersion span 0.01 eV.", "zero_point_term_to_add_eV": {"r²SCAN+rVV10": 0.01}}, {"quantity": "adsorption energy", "definition": "The energy of the path's start less that of the reactants apart. It's negative where the gas binds, before it reacts. Only places near the reacting sites were searched.", "eV": {"r²SCAN+rVV10": -0.12, "CCSD(T) on a cluster": -0.07, "HSE06-D3(BJ)": -0.05, "rev-vdW-DF2": -0.1, "RPBE": 0.05, "ωB97M-V on a cluster": -0.08}, "agreement": "The slab's 3 methods with dispersion agree on the sign, and span 0.07 eV, or 58% of r²SCAN+rVV10's value. RPBE, without dispersion, has the opposite sign to r²SCAN+rVV10.", "zero_point_term_to_add_eV": {"r²SCAN+rVV10": 0.0}}, {"quantity": "reaction energy", "definition": "The energy of the path's end less that of the reactants apart. It's negative where the step releases energy. The product is the minimum in which this path ends, and may not be the lowest.", "eV": {"r²SCAN+rVV10": -7.61, "CCSD(T) on a cluster": -7.66, "HSE06-D3(BJ)": -7.34, "rev-vdW-DF2": -7.1, "RPBE": -6.35, "ωB97M-V on a cluster": -7.67}, "agreement": "The slab's 3 methods with dispersion agree on the sign, and span 0.51 eV, or 7% of r²SCAN+rVV10's value. RPBE, without dispersion, has the same sign as r²SCAN+rVV10.", "zero_point_term_to_add_eV": {"r²SCAN+rVV10": 0.11}}], "rate_constants": {"about": "log₁₀ of rates in s⁻¹ over one saddle at one site, by harmonic transition-state theory. Each takes its method's energies, and r²SCAN+rVV10's quantum vibrations of the atoms that the zero-point terms cover, with those under 50 cm⁻¹ raised to that. The spread is that of the methods with dispersion. It isn't the whole error, since tunnelling, other paths, anharmonic motion and the other atoms' entropy are left out. None is given where a barrier is too low for the theory, or from a molecule that the method binds by under 3kT. They haven't been checked against measurements, and aren't rates of growth or etching.", "tables": [{"of": "From the gas over the saddle. It's for a free site and an ideal gas at 1 Torr, and holds while adsorbed molecules mostly desorb again. None is given where they would mostly fill the site.", "rates": [{"celsius": 25, "log10_per_second": {"r²SCAN+rVV10": 4.9, "CCSD(T) on a cluster": 4.2, "HSE06-D3(BJ)": 3.8, "rev-vdW-DF2": 4.7, "RPBE": 2.2, "ωB97M-V on a cluster": 4.3}, "spread_in_decades": 1.1}, {"celsius": 250, "log10_per_second": {"r²SCAN+rVV10": 4.5, "CCSD(T) on a cluster": 4.1, "HSE06-D3(BJ)": 3.9, "rev-vdW-DF2": 4.4, "RPBE": 3.0, "ωB97M-V on a cluster": 4.2}, "spread_in_decades": 0.6}, {"celsius": 600, "log10_per_second": {"r²SCAN+rVV10": 4.4, "CCSD(T) on a cluster": 4.2, "HSE06-D3(BJ)": 4.1, "rev-vdW-DF2": 4.4, "RPBE": 3.5, "ωB97M-V on a cluster": 4.2}, "spread_in_decades": 0.3}]}, {"of": "Backwards from the path's end over the saddle.", "rates": [{"celsius": 25, "log10_per_second": {"r²SCAN+rVV10": -111.3, "CCSD(T) on a cluster": -112.8, "HSE06-D3(BJ)": -107.7, "rev-vdW-DF2": -102.9, "RPBE": -92.6, "ωB97M-V on a cluster": -112.9}, "spread_in_decades": 10.0}, {"celsius": 250, "log10_per_second": {"r²SCAN+rVV10": -57.0, "CCSD(T) on a cluster": -57.9, "HSE06-D3(BJ)": -55.0, "rev-vdW-DF2": -52.2, "RPBE": -46.4, "ωB97M-V on a cluster": -57.9}, "spread_in_decades": 5.7}, {"celsius": 600, "log10_per_second": {"r²SCAN+rVV10": -28.1, "CCSD(T) on a cluster": -28.6, "HSE06-D3(BJ)": -26.9, "rev-vdW-DF2": -25.2, "RPBE": -21.7, "ωB97M-V on a cluster": -28.7}, "spread_in_decades": 3.5}]}]}, "notes": ["In the potential, 10 of the 10 paths that were found reached the product with no saddle.", "HSE06-D3(BJ)'s values, and any that build on them, are less sure for the path's start and the saddle, where r²SCAN+rVV10's gap is under 0.3 eV, since exact exchange on so few k-points can open a false gap."], "states": {"about": "All of these are r²SCAN+rVV10's, unless a key names another method. An atom's number is its place in the cell, and a bonded neighbour is any atom within about 1.3 times the sum of the covalent radii, which at a saddle can be a mere contact. Energies count from the surface before the step, with any arriving gas far away. An imaginary wavenumber is from DFT's curvature along a direction that the optimiser's model gave, so its size is roughly a lower limit. Stiff vibrations are the harmonic ones above 1300 cm⁻¹, of the atoms around the reacting bonds alone. A slab's gap and edges are those of the whole thin slab at its k-points, surface states and underside included, so they aren't the material's own. Those points omit Γ, so they can overstate even the slab's gap, and serve only to compare states. Where a molecule has no bound empty level, its LUMO is a state of its box. The dipole is the whole cell's, and is positive where its positive end is on top. Bader's charges are left out where their basins were doubtful, and on a slab with covalent bonds between like atoms, where their signs can mislead. Hirshfeld's are on another scale, and are usually several times smaller. ", "in_order": [{"state": "the surface before the step", "is": "a minimum", "stiff_vibrations_per_cm": [2154], "bonded_neighbours_Å": {"Si49": "F85 1.62, F84 1.62, Si58 2.35, Si46 2.38"}, "hirshfeld_charges_e": {"Si49": 0.3}, "gap_eV": {"r²SCAN+rVV10": 2.05, "HSE06-D3(BJ)": 2.49}, "band_edges_from_the_vacuum_eV": {"r²SCAN+rVV10": {"highest_filled": -5.5, "lowest_empty": -3.45}, "HSE06-D3(BJ)": {"highest_filled": -5.75, "lowest_empty": -3.26}}, "dipole_e_Å": -0.14}, {"state": "the arriving gas", "is": "a molecule of F₂", "lengths_Å": {"F87–F88": 1.4}, "bonded_neighbours_Å": {"F87": "F88 1.40", "F88": "F87 1.40"}, "hirshfeld_charges_e": {"F87": 0.0, "F88": 0.0}, "homo_lumo_gap_eV": {"r²SCAN+rVV10": 4.66, "HSE06-D3(BJ)": 7.13}}, {"state": "the path's start", "is": "a minimum", "energy_eV": -0.12, "lengths_Å": {"F87–F88": 1.4, "Si49–F87": 3.19}, "stiff_vibrations_per_cm": [2161], "bonded_neighbours_Å": {"Si49": "F85 1.62, F84 1.62, Si58 2.35, Si46 2.38", "F87": "F88 1.40", "F88": "F87 1.40"}, "hirshfeld_charges_e": {"Si49": 0.29, "F87": 0.03, "F88": 0.02}, "gap_eV": {"r²SCAN+rVV10": 0.19, "HSE06-D3(BJ)": 1.43}, "dipole_e_Å": -0.15}, {"state": "the saddle", "is": "a saddle", "energy_eV": -0.11, "lengths_Å": {"F87–F88": 1.4, "Si49–F87": 3.27}, "stiff_vibrations_per_cm": [2158], "bonded_neighbours_Å": {"Si49": "F85 1.62, F84 1.62, Si58 2.36, Si46 2.38", "F87": "F88 1.40", "F88": "F87 1.40"}, "hirshfeld_charges_e": {"Si49": 0.29, "F87": 0.03, "F88": 0.02}, "gap_eV": {"r²SCAN+rVV10": 0.23, "HSE06-D3(BJ)": 1.46}, "dipole_e_Å": -0.15}, {"state": "the path's end", "is": "a minimum", "energy_eV": -7.61, "lengths_Å": {"F87–F88": 2.52, "Si49–F87": 1.59}, "stiff_vibrations_per_cm": [2221], "bonded_neighbours_Å": {"Si49": "F87 1.59, F85 1.59, F84 1.59, Si46 2.40", "F87": "Si49 1.59", "F88": "Si58 1.62"}, "hirshfeld_charges_e": {"Si49": 0.46, "F87": -0.15, "F88": -0.17}, "gap_eV": {"r²SCAN+rVV10": 2.07, "HSE06-D3(BJ)": 2.5}, "dipole_e_Å": -0.22, "other_bonds_since_the_reactants": "Si58–F88 formed, and Si49–Si58 parted"}]}, "structures": {"about": "Positions in Å of the reacting groups and the atoms that hold them, with the vacuum along +z. The minima and saddles are r²SCAN+rVV10's. The slab is periodic in its plane, so two bonded atoms may be printed a cell apart.", "the path's start": "Si46 5.81 2.66 13.04; Si49 6.20 3.70 15.15; Si58 7.75 5.46 14.94; F84 7.15 2.63 15.90; F85 5.03 3.69 16.26; F87 6.80 4.47 18.19; F88 8.14 4.62 18.58", "the saddle": "Si46 5.81 2.66 13.04; Si49 6.20 3.69 15.14; Si58 7.75 5.46 14.94; F84 7.14 2.63 15.91; F85 5.01 3.68 16.24; F87 7.07 4.44 18.21; F88 8.14 3.61 18.60", "the path's end": "Si46 5.78 2.59 13.15; Si49 5.88 2.87 15.53; Si58 8.11 5.87 15.03; F84 5.65 1.41 16.13; F85 4.85 3.69 16.43; F87 7.33 3.17 16.10; F88 6.72 5.61 15.82"}, "notes_on_the_results": {"doubts": ["By the path's end, Si49–Si58 parted too. The search didn't ask for that, and the energies include it.", "At the saddle none of the step's own bonds is clearly forming or breaking: each is either well beyond a bond's length or little changed by the unstable mode, in which F87 moves most. So it's either a very loose saddle or that of another motion on the way, such as a group's turning. Values that rest on it are this path's, and a better path may lie lower."]}, "run_times": ["search for the lowest product with the learned potential PET-MAD and D3(BJ), 2 runs (86 to 88 atoms): 248 to 328 s each on 16 vCPUs (AMD EPYC).", "relaxations with the learned potential PET-MAD and D3(BJ) (86 atoms): 125 s on 8 vCPUs (AMD EPYC).", "search for the step's paths with the learned potential PET-MAD and D3(BJ), 2 runs (88 atoms): 697 to 5,187 s each on 16 vCPUs (AMD EPYC).", "starts for a second search with the learned potential PET-MAD and D3(BJ), 2 runs (88 atoms): 250 to 394 s each on 8 vCPUs (AMD EPYC).", "searches for saddles and their ends with a learned potential, and not DFT, 2 runs (88 atoms): 86 to 160 s each on one shared H100.", "single points of a molecule or a capped cluster in HSE06-D3(BJ), ωB97M-V, r²SCAN+rVV10, in a triple-zeta basis, in PySCF, 5 runs (2 to 19 atoms): 13 to 207 s each on 8 vCPUs (AMD EPYC).", "CCSD(T) of a molecule or a capped cluster in a triple-zeta basis, with MP2 in a quadruple-zeta one, in PySCF, 4 runs (17 to 19 atoms): 372 to 1,078 s each on 16 vCPUs (AMD EPYC, Intel Xeon).", "CCSD(T) of a molecule or a capped cluster in a triple-zeta basis, with MP2 in a quadruple-zeta one, in PySCF (2 atoms): 7 s on 8 vCPUs (AMD EPYC).", "search for open lines to the bond with the learned potential PET-MAD and D3(BJ) (88 atoms): 437 s on 16 vCPUs (Intel Xeon).", "search for an intact product with the learned potential PET-MAD and D3(BJ) (88 atoms): 369 s on 16 vCPUs (Intel Xeon)."]}